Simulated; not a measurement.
{"formula": "LaCrAsO", "space_group": "P4/nmm", "property": "magnetocrystalline anisotropy and orbital moments", "method": {"name": "r²SCAN with spin–orbit coupling, in the projected form, by second variation, summed by tetrahedra", "program": "dft", "known_error": "On 20 ferromagnetic metals in our tests, given their measured structures and orders, it had the measured easy direction for 16 and the anisotropy constant within a factor of two for 10, but another order can reverse its sign. r²SCAN has no unique form for spins that can tilt. On 60 random magnets with small cells, in the DFT code but with smearing, older PAW data and coarser k-meshes, the spin–orbit part in its multicollinear form, which we trust less, differed from the projected form's by a median of 21%, and had the other sign for 6. In the projected form, second variation came within 10% of self-consistent runs for 56 of the 58 of those that had both."}, "notes": ["In the calculated order, spins are opposed in all of the Cr–Cr pairs at 2.88 Å and in none at 4.07 Å. The real crystal's pattern can be another.", "The anisotropy is for 0 K, and includes the dipolar energy. We haven't tested the orbital moments against measurements.", "The remaining notes are on the crystal's structure and ground state.", "r²SCAN can give a metal moments that are too large, or that the real one lacks, and can choose the wrong order."], "structure": {"origin_choice": 2, "cell": {"a": 4.074, "c": 9.11}, "sites": [["La", "2c", 0.25, 0.25, 0.3658], ["Cr", "2a", 0.75, 0.25, 0], ["As", "2c", 0.25, 0.25, 0.8347], ["O", "2b", 0.75, 0.25, 0.5]], "relaxed_in": "r²SCAN", "starting_structure": "a measured one from the Crystallography Open Database"}, "values": {"anisotropy_constant_MJ_per_m3": 0.3, "anisotropy_energy_meV_per_magnetic_atom": 0.14, "easy_axis": "c", "direction_is_clear_of_the_k_point_error": true, "orbital_moments_μB": {"spins along c": {"Cr": -0.013}, "spins along a": {"Cr": -0.01}}}, "ground_state": {"method": "r²SCAN", "program": "dft", "energy_above_hull_meV_per_atom": 0, "magnetic_order": "antiferromagnetic"}, "notes_on_the_results": {"notes": ["Spin–orbit coupling is added to the collinear state by second variation. In r²SCAN the spin moments within atomic spheres are Cr ±3.09 μB.", "The easy axis is c. Spins at right angles to it, along a, cost 0.144 meV per magnetic atom more, so K = 0.304 MJ/m³, to within about 0.017 from the k-points and how they are summed.", "In meV per magnetic atom, the energy along a less that along c is made of +0.111 from spin–orbit coupling in second variation with smearing, −0.016 from removing the smearing and +0.049 from the dipolar fields between the atoms (without a sample's shape). Half the change in each element's spin–orbit energy is La −0.027, Cr +0.024, As +0.115, O −0.001. That splits what two elements cause together equally between them, and would add up to the first part if second order were exact.", "Orbital moments are means over a site's atoms, projected on orthogonalised (Löwdin) atomic orbitals, in second variation, and positive where parallel to the atom's spin.", "The dipolar part is summed over the spin density of the run without spin–orbit coupling. It leaves out each atom's field on itself, taking an atom to be all the points that lie nearest to it. With touching spheres as the atoms, it would be +0.052 meV per magnetic atom, in place of +0.049.", "In its projected form, r²SCAN sees the spin density only along the direction that is being tested, so a tilt of the spins away from that direction has no exchange field.", "The finest k-mesh has 1,296 points. The directions' energies are summed on it by tetrahedra, which have no smearing but converge more slowly with the k-mesh. The density, the spin and orbital moments and the elements' shares have a Gaussian smearing of 0.1 eV. The PAW data and the cutoff, of 594 eV, are the defaults of the DFT code."]}, "run_times": {"this_property": ["r²SCAN single point (16 atoms, 162 k-points, spin-polarised): 23 s on 8 vCPUs (Intel Xeon).", "NumPy and SciPy, dipolar sum over the spin density: 5 s on 8 vCPUs (Intel Xeon).", "r²SCAN single point with force-theorem magnetic anisotropy, continued from the converged state, 2 runs (16 atoms, 162 k-points, spin-polarised): 87 s and 4.0 min (1,296-point k-mesh for the non-self-consistent bands) on 8 vCPUs (Intel Xeon).", "Together these used 47 vCPU-minutes."]}}